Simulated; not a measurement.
{"formula": "Ba3Pd2In9", "space_group": "Immm", "property": "optical response and colour of a metal", "method": {"name": "r²SCAN", "program": "dft", "known_error": "In our tests on 21 metals, its reflectance near 633 nm missed the measured one by 4 percentage points in the median, but by 19 to 28 in copper, TiN and AuAl₂, and in an earlier test by 38 in VN."}, "notes": ["The spectrum is that of independent particles, without local fields or spin–orbit coupling. The free electrons' damping isn't calculated, but taken as 0.1 eV. The transitions between bands are smeared by 0.1 eV, and their lifetimes, which would smooth peaks and dips, are left out.", "A reflectance is a flat surface's at normal incidence, and the colour is that of its mirror reflection in daylight. They and ε are means over polarisations. The film is free-standing and has that mean ε, and the sunlight is AM1.5G. The sphere is far smaller than the wavelength, and a value for a range is a mean over photon energy.", "The lowest plasmon is taken as the first energy at which ε₁ rises through zero with an ε₂ under 2, or under 5 if that zero is sharp. The strongest peak of energy loss can lie far higher. Over 8 eV ε₁ often grazes zero, so the plasmon can be many eV wide, and another zero could have counted. Its energy hasn't been tested against measurement."], "structure": {"cell": {"a": 4.88, "b": 11.347, "c": 13.944}, "sites": [["Ba", "2a", 0, 0, 0], ["Ba", "4i", 0, 0, 0.3136], ["Pd", "4h", 0, 0.2263, 0.5], ["In", "2d", 0.5, 0, 0.5], ["In", "8l", 0, 0.281, 0.1196], ["In", "8l", 0, 0.3587, 0.3337]], "relaxed_in": "r²SCAN", "starting_structure": "a calculated one from the Alexandria database"}, "values": {"unscreened_plasma_energy_of_free_electrons_eV": 2.72, "least_unscreened_plasma_energy_over_polarisations_eV": 2.31, "polarisation_of_plasmon_and_onset": "along a", "lowest_plasmon_eV": 10.74, "interband_onset_eV": null, "reflectance_percent": {"450 nm": 55, "550 nm": 57, "633 nm": 57, "650 nm": 58}, "permittivity_at_633_nm": {"ε1": -3.1, "ε2": 19}, "interband_ε2": {"0.5 eV": 70, "0.75 eV": 53, "1 eV": 41, "1.25 eV": 32, "1.5 eV": 24, "2 eV": 19, "3 eV": 13, "5 eV": 5.1}, "plasmonic_quality_−ε1/ε2_at_633_nm": 0.16, "colour_CIELAB": {"L*": 80, "a*": 0, "b*": 1, "C*": 1}, "sunlight_absorbed_by_an_opaque_piece_percent": 39, "daylight_through_a_10_nm_film_percent": 24, "width_of_hyperbolic_range_eV": 0.0, "absorption_of_a_small_sphere_in_water_um2_per_um3": {"400 to 700 nm": 17, "700 to 1350 nm": 4.8}, "mean_interband_ε2_from_800_to_2500_nm": 42}, "ground_state": {"method": "r²SCAN", "program": "dft", "energy_above_hull_meV_per_atom": 66, "magnetic_order": "none"}, "notes_on_the_results": {"notes": ["The free electrons' plasma energy is 2.72 eV (3.1 along a, 2.7 along b and 2.3 along c). The plasmon is given for light polarised along a, where the crystal conducts best. That polarisation's ε₁ first rises through zero at 0.73 eV, but with an ε₂ of 32 that is too damped to count as a plasmon. The lowest zero that is sharp, or has little loss, is the plasmon at 10.74 eV.", "For light polarised along a, the ε₂ of the transitions between bands is already over 1 at 0.3 eV, the lowest energy that is looked at, so no onset is given. A clear window, in which it stays under 1 just above the plasmon, is looked for only where the plasmon lies under 5 eV.", "At 633 nm, by axis, ε is 1.1 + 22i along a, −5.5 + 14i along b and −4.9 + 22i along c. Depending on the polarisation, it reflects 55% along a, 57% along b and 60% along c, a contrast of 5 points.", "The absorption of a small sphere of it in water has no strong, clear peak between 0.5 and 5 eV, but rises to 106 μm² per μm³ by 5 eV. The sphere's plasmon needs ε₁ near −3.5 and a small ε₂.", "From 0.3 eV, the lowest energy that is looked at, to 2.14 eV, ε₁ is negative for one polarisation and positive for another. But to count as hyperbolic it has to be larger in size than ε₂ in both, and no such range is 0.05 eV wide. Within that stretch it comes nearest at 1.48 eV, where ε is 8.2 + 23i along a, −16 + 21i along b and −5.2 + 29i along c."]}, "run_times": {"this_property": ["r²SCAN single point with independent-particle optics (14 atoms, 160 k-points, 80-point k-mesh for the optics, 224 bands, k·p interpolation between the k-points): 5.2 min on 4 vCPUs (Intel Xeon)."]}}